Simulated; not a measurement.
{"formula": "C14H16Cl2PtS2", "space_group": "P-1", "property": "Bader charges", "method": {"name": "r²SCAN+rVV10, with Bader's analysis of the density", "program": "our DFT code", "known_error": "In our tests on over 100 crystals, our DFT code's and VASP's mean charges of an element differed by 0.01 e in the median, and by about 0.3 e at most, in perchlorates, where our DFT code's match a calculation with all the electrons."}, "notes": ["Sites are numbered by element in the order of the structure's list, and are given only where an element's atoms differ by 0.05 e or more.", "A Bader charge is not an oxidation state: in a salt it's usually smaller, and in an alloy it also counts how the atoms share the space.", "Our own script averages the atoms' charges, and gives any maximum of the density on a bond between two like atoms of a non-metal or metalloid to those atoms.", "The values leave out spin–orbit coupling.", "The remaining notes are on the crystal's structure and ground state.", "In a crystal of molecules, the gap in r²SCAN+rVV10 was typically 35 to 45% narrower than by G₀W₀ in our tests.", "With spin–orbit coupling a gap in r²SCAN+rVV10 is usually too narrow, so it needn't be nearer the real one than the gap without."], "values": {"mean_charges_e": {"Pt": 0.43, "C": -0.06, "H": 0.08, "S": 0.15, "Cl": -0.53}, "charges_of_unlike_sites_e": {"C1": -0.02, "C2": -0.18, "C3": -0.01, "C4": -0.04, "C5": -0.01, "C6": -0.03, "C7": -0.16, "H1": 0.07, "H2": 0.06, "H3": 0.07, "H4": 0.07, "H5": 0.07, "H6": 0.07, "H7": 0.11, "H8": 0.08}, "mean_basin_volumes_Å3": {"Pt": 22.2, "C": 11.0, "H": 6.5, "S": 19.9, "Cl": 31.2}}, "structure": {"cell": {"a": 6.66, "b": 7.894, "c": 8.426, "alpha": 88.67, "beta": 72.68, "gamma": 66.17}, "sites": [["Pt", "1a", 0, 0, 0], ["C", "2i", 0.0248, 0.4196, 0.1977], ["C", "2i", 0.0348, 0.2736, 0.7111], ["C", "2i", 0.0843, 0.5696, 0.1712], ["C", "2i", 0.1519, 0.573, 0.6598], ["C", "2i", 0.2105, 0.2653, 0.5675], ["C", "2i", 0.2679, 0.4169, 0.5421], ["C", "2i", 0.3327, 0.8211, 0.2522], ["H", "2i", 0.1152, 0.2971, 0.1062], ["H", "2i", 0.1983, 0.6904, 0.6417], ["H", "2i", 0.2193, 0.5666, 0.0594], ["H", "2i", 0.3006, 0.1433, 0.4759], ["H", "2i", 0.3331, 0.7925, 0.3792], ["H", "2i", 0.4018, 0.4119, 0.4288], ["H", "2i", 0.4033, 0.9236, 0.2118], ["H", "2i", 0.4313, 0.6943, 0.1656], ["S", "2i", 0.034, 0.9233, 0.2586], ["Cl", "2i", 0.3894, 0.8358, 0.859]], "relaxed_in": "r²SCAN+rVV10", "starting_structure": "a measured one from the Crystallography Open Database"}, "ground_state": {"method": "r²SCAN+rVV10", "program": "our DFT code", "energy_above_hull_meV_per_atom": 126, "magnetic_order": "none"}, "run_times": {"this_property": ["Our DFT code, r²SCAN+rVV10 single point with Bader charges (35 atoms, 120 k-points): 37 s on 16 vCPUs (Intel Xeon)."]}}